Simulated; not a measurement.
{"formula": "TmCoSi2", "space_group": "Cmcm", "property": "orbital make-up of the electronic states", "method": {"name": "r²SCAN, with Löwdin's projections of the states", "program": "our DFT code", "known_error": "In our tests on 61 crystals, our DFT code and VASP agreed within 0.05 eV on a centre and 1 point on a share nine times in ten, but another choice of orbitals often changes a share by 10 to 60% of itself, and typically moves a centre by 0.1 eV, or by 0.3 for an early metal's d and 0.7 for a metal's p."}, "notes": ["Our DFT code projects the states on free atoms' orbitals, made orthogonal by Löwdin's method, and our own script averages over energy, so counts and shares are approximate.", "A shell's centre is the mean energy of the middle 80% of its filled states, over all its element's atoms, and its marks are the means around their 10% and 90% points. Its count includes its share of the bonds, so a formally empty shell has one too.", "Energies are from the Fermi level, and states are counted down to −12 eV, or −17 for Tm 5d and Si 3p. A shell may have gaps between its marks, so its centre is a mean and needn't be a level. Weight in a distant band can pull a mark far out, and the centre too.", "Densities of states are of both spins, and are converged to about 5%, except beside narrow peaks and in dips. Those at the Fermi level are averaged over about 0.1 eV, so beside a steep edge they take in its tail.", "The rest of the states lies in shells that aren't named, such as most elements' outer s, or in no orbital, as between the atoms. Most metals' empty p shells aren't projected on, so their neighbours' counts and shares take in part of that weight.", "The d shell of Tm is wide enough to take in part of the neighbours' states, so its weight in the filled states and at the Fermi level can be too high.", "The remaining notes are on the crystal's structure and ground state.", "Tm is calculated as trivalent, with its 4f electrons held in the core, so their moment and levels are left out. Its PAW file is pslibrary's, regenerated with an added f projector that was set by agreement with VASP.", "r²SCAN puts the magnetic metals Cr, Fe and Co too low in energy beside many of their compounds, so one that has been made can seem unstable, most of all where that element is among its competing phases."], "values": {"filled_shells": {"Tm 5d": {"electrons_per_atom": 2.3, "centre_eV": -3.08, "lower_mark_eV": -8.4, "upper_mark_eV": -0.4}, "Co 3d": {"electrons_per_atom": 8.1, "centre_eV": -1.82, "lower_mark_eV": -3.8, "upper_mark_eV": -0.6}, "Si 3p": {"electrons_per_atom": 2.9, "centre_eV": -3.79, "lower_mark_eV": -7.7, "upper_mark_eV": -1.0}}, "states_at_the_fermi_level_per_eV_per_atom": 0.42, "mean_states_per_eV_per_atom_in_ranges_from_the_fermi_level": {"−1.5 to 0 eV": 0.93, "−0.3 to 0 eV": 0.51, "0 to 0.3 eV": 0.39, "0 to 1.5 eV": 0.31}, "shares_at_the_fermi_level_percent": {"Co 3d": 38, "Tm 5d": 27, "Si 3p": 24, "the rest": 11}, "states_at_the_fermi_level_per_eV_per_atom_of_its_element": {"Tm 5d": 0.45, "Co 3d": 0.63, "Si 3p": 0.2}}, "structure": {"cell": {"a": 3.947, "b": 16.168, "c": 3.913}, "sites": [["Tm", "4c", 0, 0.109, 0.25], ["Co", "4c", 0, 0.3222, 0.25], ["Si", "4c", 0, 0.4575, 0.25], ["Si", "4c", 0, 0.7499, 0.25]], "relaxed_in": "r²SCAN", "starting_structure": "a calculated one from the Materials Project"}, "ground_state": {"method": "r²SCAN", "program": "our DFT code", "energy_above_hull_meV_per_atom": 6, "magnetic_order_without_4f_moments": "none"}, "notes_on_the_results": {"notes": ["Within 1.5 eV of the Fermi level the density of states, per eV and atom and averaged over about 0.1 eV, is highest (1.77) at −1.40 eV. It stays above half of that from −1.93 to −1.07 eV, which reaches beyond those 1.5 eV. Within 1.5 eV of the Fermi level it is lowest (0.20) at +1.20 eV."]}, "run_times": {"this_property": ["Our DFT code, r²SCAN single point with density of states (8 atoms, 9×9×9 k-mesh, 17×17×17 k-mesh for the density of states): 21 s on 16 vCPUs (AMD EPYC)."]}}